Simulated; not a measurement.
{"formula": "CsFeMo2O8", "space_group": "P-3m1", "property": "magnetic ground state among collinear orders", "method": {"name": "r²SCAN+U (U = 2.5 eV on Fe and 2.7 eV on Mo)", "program": "dft", "known_error": "On oxides and halides with a U in our tests, it told rightly whether a magnet has a net moment or is an antiferromagnet in 158 of 184, missed measured ordered moments by 0.3 μB on average, and gave an order to 10 of 11 that really have none. Its competing phases and elements may have used one too. Put on one zero, their energies agreed within 0.13 meV per atom in nine of ten, but about one magnetic run in fifty ended in another state."}, "notes": ["The moments are spins alone, and a site's is that within a sphere whose radius is about 0.4 of its atom's shortest bond.", "A label such as O2 counts that element's sites, in the structure's order.", "In our tests on oxides, the gap in r²SCAN with a U missed measured ones by 0.5 eV on average, and was about as often too wide as too narrow.", "The nearest spins form triangles, whose three spins can't all be opposed. So a non-collinear order, which this search leaves out, may be lower."], "caution": "Some of these results are doubtful; see the notes after them.", "structure": {"cell": {"a": 5.726, "c": 8.026}, "sites": [["Cs", "1a", 0, 0, 0], ["Fe", "1b", 0, 0, 0.5], ["Mo", "2d", "1/3", "2/3", 0.2856], ["O", "2d", "1/3", "2/3", 0.0708], ["O", "6i", 0.1626, 0.8374, 0.3535]], "relaxed_in": "r²SCAN+U (U = 2.5 eV on Fe and 2.7 eV on Mo)", "starting_structure": "a calculated one from the Materials Project"}, "values": {"magnetic_order": "antiferromagnetic", "kind_of_order_is_decided_in_this_method": false, "net_moment_μB_per_formula_unit": 0.0, "site_moments_μB": {"Fe": [4.05, -4.05], "O2": [0.06, -0.06]}, "list_of_orders": [{"order": "the ground state's order (spins opposed in 2/3 of the Fe–Fe pairs at 5.73 Å and all at 8.03 Å)", "energy_meV_per_magnetic_atom": -0.5}, {"order": "spins opposed in 2/3 of the Fe–Fe pairs at 5.73 Å and none at 8.03 Å", "energy_meV_per_magnetic_atom": -0.5}, {"order": "spins opposed in none of the Fe–Fe pairs at 5.73 Å and all at 8.03 Å", "energy_meV_per_magnetic_atom": 0.0}, {"order": "parallel spins", "energy_meV_per_magnetic_atom": 0}]}, "ground_state": {"method": "r²SCAN+U", "program": "dft", "energy_above_hull_meV_per_atom": 0}, "notes_on_the_results": {"notes": ["By their coarse meshes of k-points, the list's energies can be several meV off.", "The lowest orders that were compared lie within 1 meV per magnetic atom of each other, so in this method the crystal would order only below about 10 K, if at all, unless other pairs of spins couple more strongly.", "The magnetic order is undecided, since the lowest states are too close to rank with confidence. One of them has a net moment of 5.0 μB per formula unit, and the values are for another. Spins are opposed in 2/3 of the Fe–Fe pairs at 5.73 Å and in all at 8.03 Å. The spins form alternating (011) layers, 4.2 Å apart.", "This is the lowest state found from five collinear starts. The list's distances and energies, per Fe, are from rougher runs with fewer k-points, on the structure relaxed from parallel spins. With the full k-points, and relaxed only where that promised a gain, this state lies 0.4 meV per Fe below parallel spins. Relaxing this order promised next to no gain, so its structure is the one to which the parallel start relaxed. The gap depends on the order: in r²SCAN+U and on the same k-points, another state, with a net moment of 5.0 μB per formula unit, has a gap that is 0.20 eV narrower. The list leaves out the state without moments, which lies at +3079."]}}